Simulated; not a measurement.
{"formula": "Ba2AuGa3Ge4", "space_group": "P-4m2", "property": "electric field gradients and quadrupole couplings", "method": {"name": "r²SCAN", "program": "dft", "known_error": "These runs use's own PAW data, which differ from the ground state's."}, "notes": ["The gradients are for atoms at rest. Vzz is the tensor's principal value of largest size. A coupling is the size of eQVzz/h, for the isotope's tabulated quadrupole moment Q (Stone, IAEA, INDC(NDS)-0833, 2021). A site's number counts its element's sites in the structure's order.", "Spin–orbit coupling is left out, which can move the gradients at and beside Au. In our tests it moved some heavy elements' by next to nothing, and Bi's in Bi₂Se₃ by over half."], "values": {"sites": {"Ba": {"Vzz_1e21_V_per_m2": -2.34, "asymmetry": 0.58, "isotope": "137Ba", "quadrupole_coupling_size_MHz": 13.3, "highest_NQR_line_MHz": 7.03}, "Au": {"Vzz_1e21_V_per_m2": -5.78, "asymmetry": 0.0, "Vzz_axis": "along c", "isotope": "197Au", "quadrupole_coupling_size_MHz": 76.5, "highest_NQR_line_MHz": 38.3}, "Ga1": {"Vzz_1e21_V_per_m2": -6.12, "asymmetry": 0.0, "isotope": "69Ga", "quadrupole_coupling_size_MHz": 25.3, "highest_NQR_line_MHz": 12.7}, "Ga2": {"Vzz_1e21_V_per_m2": -2.04, "asymmetry": 0.27, "isotope": "69Ga", "quadrupole_coupling_size_MHz": 8.42, "highest_NQR_line_MHz": 4.26}, "Ge1": {"Vzz_1e21_V_per_m2": -10.6, "asymmetry": 0.0, "isotope": "73Ge", "quadrupole_coupling_size_MHz": 50.4, "highest_NQR_line_MHz": 8.4}, "Ge2": {"Vzz_1e21_V_per_m2": -11.4, "asymmetry": 0.0, "isotope": "73Ge", "quadrupole_coupling_size_MHz": 53.9, "highest_NQR_line_MHz": 8.98}, "Ge3": {"Vzz_1e21_V_per_m2": -4.35, "asymmetry": 0.23, "isotope": "73Ge", "quadrupole_coupling_size_MHz": 20.6, "highest_NQR_line_MHz": 3.42}}}, "structure": {"cell": {"a": 4.709, "c": 10.28}, "sites": [["Ba", "2g", 0, 0.5, 0.2478], ["Au", "1a", 0, 0, 0], ["Ga", "1b", 0.5, 0.5, 0], ["Ga", "2g", 0, 0.5, 0.6226], ["Ge", "1c", 0.5, 0.5, 0.5], ["Ge", "1d", 0, 0, 0.5], ["Ge", "2g", 0, 0.5, 0.8737]], "relaxed_in": "r²SCAN", "starting_structure": "a calculated one from the Alexandria database"}, "ground_state": {"method": "r²SCAN", "program": "dft", "energy_above_hull_meV_per_atom": 71, "magnetic_order": "none"}, "notes_on_the_results": {"notes": ["By Löwdin's projections in the DFT code, Au's d orbitals hold 9.62 electrons, and dxy + dx²−y² − (dxz + dyz)/2 − dz² is −0.01, with z along the axis of Vzz. These counts move charge from anions to cations, so they compare only between sites with like neighbours, and to about 0.03 electron. A positive imbalance makes Vzz more positive, but uneven p orbitals, which aren't counted, often outweigh it.", "The gradient at Au is less sure than the known error says. Those of linear gold(I) were 11 to 38% too small, and those of square-planar gold(III) up to 1.9 mm/s off, most of all where the measured one is near zero.", "At Ba, Ga1, Ga2, Ge1, Ge2 and Ge3, a coarser mesh of k-points may change the gradient by up to a quarter, or by 0.04 × 10²¹ V/m² where it is small."]}, "run_times": {"this_property": ["r²SCAN single point with electric field gradients (10 atoms, 1,800 k-points): 68 s on 4 vCPUs (Intel Xeon).", "r²SCAN single point with electric field gradients on a coarser k-mesh as a check (10 atoms, 784 k-points): 59 s on 4 vCPUs (Intel Xeon).", "r²SCAN single point (10 atoms, 384 k-points): 52 s on 4 vCPUs (AMD EPYC).", "Together these used 12 vCPU-minutes."]}}